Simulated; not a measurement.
{"formula": "Zr4FeZn3", "space_group": "P4/mmm", "property": "magnetic ground state among collinear orders", "method": {"name": "r²SCAN", "program": "dft", "known_error": "On metals of V to Ni other than oxides and halides in our tests, it told rightly whether a magnet has a net moment or is an antiferromagnet in 82 of 96, made strong magnets' net moments 14% too large on average, and gave moments to 13 of 22 that have no magnetic order. Its competing phases and elements may have used one too. Put on one zero, their energies agreed within 0.13 meV per atom in nine of ten, but about one magnetic run in fifty ended in another state."}, "notes": ["The moments are spins alone, and a site's is that within a sphere whose radius is about 0.4 of its atom's shortest bond.", "A label such as Zr1 counts that element's sites, in the structure's order.", "r²SCAN puts the magnetic metals Cr, Fe and Co too low in energy beside many of their compounds, so one that has been made can seem unstable, most of all where that element is among its competing phases.", "Plain r²SCAN's moments in the antiferromagnetic metals that we tested were about right where the measured ones are large, but 1 to 2 μB too high where those are about 2 μB or less. Plain r²SCAN also gives moments, small or large, to many metals that have no magnetic order."], "caution": "Some of these results are doubtful; see the notes after them.", "structure": {"cell": {"a": 3.296, "c": 13.209}, "sites": [["Zr", "2g", 0, 0, 0.1162], ["Zr", "2g", 0, 0, 0.3727], ["Fe", "1c", 0.5, 0.5, 0], ["Zn", "1d", 0.5, 0.5, 0.5], ["Zn", "2h", 0.5, 0.5, 0.2456]], "relaxed_in": "r²SCAN", "starting_structure": "a calculated one from the Alexandria database"}, "values": {"magnetic_order": "antiferromagnetic", "kind_of_order_is_decided_in_this_method": false, "net_moment_μB_per_formula_unit": 0.0, "site_moments_μB": {"Zr1": [0.34, -0.34], "Fe": [1.81, -1.81]}, "list_of_orders": [{"order": "the ground state's order (spins opposed in none of the Fe–Fe pairs at 3.30 Å and all at 13.21 Å)", "energy_meV_per_magnetic_atom": -2.0}, {"order": "spins opposed in none of the Fe–Fe pairs at 3.30 Å and half at 13.21 Å", "energy_meV_per_magnetic_atom": -0.8}, {"order": "parallel spins on Fe", "energy_meV_per_magnetic_atom": 0}, {"order": "spins opposed in 1/4 of the Fe–Fe pairs at 3.30 Å and none at 13.21 Å", "energy_meV_per_magnetic_atom": 90}, {"order": "spins opposed in all of the Fe–Fe pairs at 3.30 Å and none at 13.21 Å", "energy_meV_per_magnetic_atom": 229}]}, "ground_state": {"method": "r²SCAN", "program": "dft", "energy_above_hull_meV_per_atom": 25}, "notes_on_the_results": {"notes": ["By their coarse meshes of k-points, the list's energies can be several meV off.", "The magnetic order is undecided, since the lowest states are too close to rank with confidence. One of them has a net moment of 0.4 μB per formula unit, and the values are for another. Spins are parallel out to 13.18 Å, and opposed in all of the Fe–Fe pairs at 13.21 Å and in none at 13.59 Å. The spins form alternating (001) layers, 13.2 Å apart.", "This is the lowest state found from 15 collinear starts. The list's distances and energies, per Fe, are from rougher runs with fewer k-points, on the structure relaxed from parallel spins. With the full k-points, and relaxed only where that promised a gain, this state lies 2.5 meV per Fe below the state whose large Fe spins are parallel. Relaxing this order promised next to no gain, so its structure is the one to which the parallel start relaxed. The list leaves out further states, from +142 up."]}}